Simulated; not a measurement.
{"title": "First ligand exchange, on hydroxylated wurtzite ZnO(10-10), with 3.0 terminal OH, 3.0 bridging OH and 3.0 H₂O per nm²: AlMe₃ monomer binds at O–H and loses Me as CH₄", "sort": "first ligand exchange", "process": "Steps of this sort occur in a precursor's half-cycle of atomic layer deposition. These molecules and this surface are one of many combinations that were calculated for comparison, and need not be a working process.", "equation": "O–H* + AlMe₃ → O–AlMe₂* + CH₄", "notation": "A star marks what is bound to the surface. Me is methyl. AlMe₃ arrives as a monomer. Such compounds can form dimers or chains, and the energies leave out what it takes to part those.", "surface": "hydroxylated wurtzite ZnO(10-10), with 3.0 terminal OH, 3.0 bridging OH and 3.0 H₂O per nm²", "molecules": ["AlMe₃, trimethylaluminium (TMA)", "CH₄, methane"], "series": [{"series": "on several surfaces: AlMe₃ monomer binds at X–H and loses Me as CH₄", "what_changes": "the surface", "here": "hydroxylated wurtzite ZnO(10-10), with 3.0 terminal OH, 3.0 bridging OH and 3.0 H₂O per nm²"}, {"series": "on hydroxylated wurtzite ZnO(10-10), with 3.0 terminal OH, 3.0 bridging OH and 3.0 H₂O per nm²: MMe₃ binds at O–H and loses Me as CH₄", "what_changes": "the central atom M", "here": "Al (monomer)"}, {"series": "on hydroxylated wurtzite ZnO(10-10), with 3.0 terminal OH, 3.0 bridging OH and 3.0 H₂O per nm²: AlL₃ binds at O–H and loses L as HL", "what_changes": "the ligand L", "here": "Me (monomer)"}, {"series": "on hydroxylated wurtzite ZnO(10-10), with 3.0 terminal OH, 3.0 bridging OH and 3.0 H₂O per nm²: a precursor of Al binds at O–H and loses Me as CH₄", "what_changes": "the rest of the precursor", "here": "AlMe₃ monomer"}], "method": {"slab": "The slab was cut from the bulk crystal, with 4 bilayers, of which the lowest 2 are held. Water was partly split on it, at places that were sought with the learned potential PET-MAD and ranked in r²SCAN+rVV10. Its back has the same ending, which is held too. The cell has r²SCAN+rVV10's own lattice constants. For this record DFT relaxed all but the 88 held atoms of the slab's 176 (Zn₆₄H₃₂O₈₀), in a periodic cell of 12.90 by 10.39 Å at 90° (1.34 nm²) that is 30 Å high.", "dft": "Plane-wave PAW DFT in our DFT code, with a cutoff of 540 eV (around which the plane waves fade out), the Γ point alone, Gaussian smearing of 0.01 eV and a dipole correction. Each gas is one molecule in a box, at the same cutoff. Structures were converged on r²SCAN+rVV10's own forces, to 0.03 eV/Å unless a doubt says otherwise, by our optimiser, in which a learned potential only chooses the next point. Each energy is then a single point with a search for lower electronic states, magnetic ones included. The values in HSE06-D3(BJ), rev-vdW-DF2, RPBE and ωB97M-V are such single points on r²SCAN+rVV10's structures, and not those methods' own minima or saddles. RPBE has no dispersion term, so can put a state that dispersion binds, as it does a large adsorbed molecule, far too high.", "search": "Paths were searched with the potential PET-MAD (PET-MAD-S 1.6, learned from r²SCAN without spin), with D3(BJ) added. From 30 choices of reacting atoms it relaxed 222 poses with the bonds half made, tried to climb from 32 of them to saddles, and drove the bonds from 20 other starts, and found 35 paths, repeats included. The choices were of these sorts: at an OH bonded to one Zn, with that group's own hydrogen; at an OH₂ bonded to one Zn, with that group's own hydrogen; at an OH bonded to three Zn, with that group's own hydrogen; at an OH₂ bonded to one Zn, with the proton of a neighbour, an OH bonded to one Zn; at an OH bonded to three Zn, with the proton of a neighbour, an OH bonded to one Zn; at an OH bonded to one Zn, with the proton of a neighbour, an OH bonded to three Zn; at an OH bonded to one Zn, with the proton of a neighbour, an OH₂ bonded to one Zn; at an OH₂ bonded to one Zn, with that group's own hydrogen, from a start that also touches an O atom bonded to three Zn; and 4 more. A second learned potential made 192 further searches for saddles and relaxed 200 poses of the adsorbed gas. 8 of the lowest paths were then tried in DFT. The record gives one that runs downhill from the gas if there is one, and otherwise the lowest, preferring those without side reactions. Each saddle has a negative curvature in DFT, and was followed down on both sides. A lower path, or another reaction altogether, may exist. Any barrier between the gas and the path's start wasn't searched for in DFT.", "zero_point_terms": "They are harmonic, from the vibrations of 20 atoms at and around the reacting bonds, with all the others held. Each is for r²SCAN+rVV10's own states, and needn't suit a method whose value is between others.", "warnings": "The optimiser's points go through the program's interface for dynamics, which can warn of a trajectory's energy whenever the search jumps to an unrelated structure. A real change of electronic state at a given structure shows against its single point, and is then listed as a doubt."}, "known_errors": ["This sort of step missed our check against measurements. Against 4 measured apparent activation energies, of silanes with silica's OH and of water with Al–CH₃, with zero-point terms added, r²SCAN+rVV10 was off by 0.27 eV on average (31% of their mean size), and too low in 2. On the same structures the error was 0.26 eV (30%) in HSE06-D3(BJ), 0.28 eV (33%) in rev-vdW-DF2, 0.48 eV (56%) in RPBE. Of 5 differences over 0.3 eV between those cases, r²SCAN+rVV10 had the right sign in 3, and was off by 0.45 eV (55%) on average. One reference was measured in supercritical CO₂, and one is our slope through two measured rates. No barrier of a metal precursor, or on a nitride, was checked. As a rough test of energies, one molecule's ligand exchanges in r²SCAN+rVV10 released this share of a whole cycle's measured heat, which includes the film's condensation: 72% for Al₂O₃.", "In 97 random steps of this kind, searched with one potential, a second search with twice the tries found a path more than 0.1 eV lower, or one with no barrier, in 16, where barriers averaged 0.9 eV. Three slower ones hadn't ended, and neither search can find a mechanism that wasn't among its routes.", "On our structures, mostly of non-metals, VASP's single points repeated 133 of r²SCAN+rVV10's barriers to 0.008 eV on average (1% of their mean size), and 159 reaction energies to 0.012 eV (1%). A finer k-mesh moved such values by under 0.01 eV on average (under 1%), and by 0.17 eV at most.", "Energies are electronic ones, extrapolated to no smearing, with no zero-point, thermal or entropy terms and no spin–orbit coupling. They hold for this slab and coverage, and the slab's size wasn't varied for this case."], "reacting_bonds": {"site_and_mechanism": "at an OH bonded to one Zn, with the proton of a neighbour, an OH₂ bonded to one Zn", "bonds_to_form": ["H169–C178", "Al177–O164"], "bonds_to_break": ["O162–H169", "Al177–C178"]}, "outcome": "One saddle was found on the path.", "values": [{"quantity": "barrier", "definition": "The energy of the saddle less that of the path's start.", "eV": {"r²SCAN+rVV10": 0.53, "HSE06-D3(BJ)": 0.59, "rev-vdW-DF2": 0.46, "RPBE": 0.37, "ωB97M-V": 0.68}, "agreement": "The slab's 4 methods with dispersion span 0.22 eV, or 42% of r²SCAN+rVV10's value.", "zero_point_term_to_add_eV": {"r²SCAN+rVV10": -0.1}}, {"quantity": "saddle's energy from the gas", "definition": "The energy of the saddle less that of the reactants apart. It's negative where the saddle lies below the gas's level.", "eV": {"r²SCAN+rVV10": -1.08, "HSE06-D3(BJ)": -0.98, "rev-vdW-DF2": -0.82, "RPBE": 0.03, "ωB97M-V": -0.9}, "agreement": "The slab's 4 methods with dispersion agree on the sign, and span 0.26 eV, or 24% of r²SCAN+rVV10's value.", "zero_point_term_to_add_eV": {"r²SCAN+rVV10": -0.03}}, {"quantity": "reverse barrier", "definition": "The energy of the saddle less that of the path's end.", "eV": {"r²SCAN+rVV10": 2.28, "HSE06-D3(BJ)": 2.32, "rev-vdW-DF2": 2.21, "RPBE": 2.21, "ωB97M-V": 2.44}, "agreement": "The slab's 4 methods with dispersion span 0.23 eV, or 10% of r²SCAN+rVV10's value.", "zero_point_term_to_add_eV": {"r²SCAN+rVV10": -0.11}}, {"quantity": "adsorption energy", "definition": "The energy of the path's start less that of the reactants apart. It's negative where the gas binds, before it reacts. Only places near the reacting sites were searched.", "eV": {"r²SCAN+rVV10": -1.61, "HSE06-D3(BJ)": -1.57, "rev-vdW-DF2": -1.28, "RPBE": -0.34, "ωB97M-V": -1.59}, "agreement": "The slab's 4 methods with dispersion agree on the sign, and span 0.33 eV, or 20% of r²SCAN+rVV10's value. RPBE, without dispersion, has the same sign as r²SCAN+rVV10.", "zero_point_term_to_add_eV": {"r²SCAN+rVV10": 0.07}}, {"quantity": "reaction energy", "definition": "The energy of the products apart less that of the reactants apart. It's negative where the step releases energy. The surface after was relaxed from this path's end, and may not be in its lowest form.", "eV": {"r²SCAN+rVV10": -3.12, "HSE06-D3(BJ)": -3.08, "rev-vdW-DF2": -2.85, "RPBE": -2.36, "ωB97M-V": -3.1}, "agreement": "The slab's 4 methods with dispersion agree on the sign, and span 0.27 eV, or 9% of r²SCAN+rVV10's value. RPBE, without dispersion, has the same sign as r²SCAN+rVV10.", "zero_point_term_to_add_eV": {"r²SCAN+rVV10": 0.03}}, {"quantity": "reaction energy before anything leaves", "definition": "The energy of the path's end less that of the reactants apart.", "eV": {"r²SCAN+rVV10": -3.36, "HSE06-D3(BJ)": -3.31, "rev-vdW-DF2": -3.03, "RPBE": -2.17, "ωB97M-V": -3.34}, "agreement": "The slab's 4 methods with dispersion agree on the sign, and span 0.33 eV, or 10% of r²SCAN+rVV10's value. RPBE, without dispersion, has the same sign as r²SCAN+rVV10.", "zero_point_term_to_add_eV": {"r²SCAN+rVV10": 0.08}}, {"quantity": "desorption energy of what leaves", "definition": "The energy of the products apart less that of the path's end. It includes the surface's relaxation afterwards, and no barrier to it was searched for.", "eV": {"r²SCAN+rVV10": 0.24, "HSE06-D3(BJ)": 0.22, "rev-vdW-DF2": 0.18, "RPBE": -0.19, "ωB97M-V": 0.24}, "agreement": "The slab's 4 methods with dispersion agree on the sign, and span 0.06 eV, or 25% of r²SCAN+rVV10's value. RPBE, without dispersion, has the opposite sign to r²SCAN+rVV10.", "zero_point_term_to_add_eV": {"r²SCAN+rVV10": -0.05}}], "rate_constants": {"about": "log₁₀ of rates in s⁻¹ over one saddle at one site, by harmonic transition-state theory. Each takes its method's energies, and r²SCAN+rVV10's quantum vibrations of the atoms that the zero-point terms cover, with those under 50 cm⁻¹ raised to that. The spread is that of the methods with dispersion. It isn't the whole error, since tunnelling, other paths, anharmonic motion and the other atoms' entropy are left out. None is given where a barrier is too low for the theory, or from a molecule that the method binds by under 3kT. They haven't been checked against measurements, and aren't rates of growth or etching.", "tables": [{"of": "From the path's start over the saddle. The molecule can desorb instead, so this doesn't rank gases by how readily they react.", "rates": [{"celsius": 100, "log10_per_second": {"r²SCAN+rVV10": 7.1, "HSE06-D3(BJ)": 6.3, "rev-vdW-DF2": 8.1, "RPBE": 9.3, "ωB97M-V": 5.1}, "spread_in_decades": 3.0}, {"celsius": 200, "log10_per_second": {"r²SCAN+rVV10": 8.4, "HSE06-D3(BJ)": 7.8, "rev-vdW-DF2": 9.2, "RPBE": 10.1, "ωB97M-V": 6.8}, "spread_in_decades": 2.4}, {"celsius": 300, "log10_per_second": {"r²SCAN+rVV10": 9.3, "HSE06-D3(BJ)": 8.8, "rev-vdW-DF2": 9.9, "RPBE": 10.7, "ωB97M-V": 7.9}, "spread_in_decades": 2.0}, {"celsius": 400, "log10_per_second": {"r²SCAN+rVV10": 9.9, "HSE06-D3(BJ)": 9.4, "rev-vdW-DF2": 10.4, "RPBE": 11.1, "ωB97M-V": 8.7}, "spread_in_decades": 1.7}]}, {"of": "Backwards from the path's end over the saddle. The molecule can desorb instead, so this doesn't rank gases by how readily they react.", "rates": [{"celsius": 100, "log10_per_second": {"r²SCAN+rVV10": -17.4, "HSE06-D3(BJ)": -17.9, "rev-vdW-DF2": -16.4, "RPBE": null, "ωB97M-V": -19.4}, "spread_in_decades": 3.0}, {"celsius": 200, "log10_per_second": {"r²SCAN+rVV10": -11.2, "HSE06-D3(BJ)": -11.6, "rev-vdW-DF2": -10.4, "RPBE": null, "ωB97M-V": -12.8}, "spread_in_decades": 2.4}, {"celsius": 300, "log10_per_second": {"r²SCAN+rVV10": -7.1, "HSE06-D3(BJ)": -7.5, "rev-vdW-DF2": null, "RPBE": null, "ωB97M-V": -8.5}}, {"celsius": 400, "log10_per_second": {"r²SCAN+rVV10": -4.3, "HSE06-D3(BJ)": -4.6, "rev-vdW-DF2": null, "RPBE": null, "ωB97M-V": -5.5}}]}]}, "notes": ["A separate search over sites and conformers found no product of this equation alone that lies more than 0.05 eV below this path's."], "states": {"about": "All of these are r²SCAN+rVV10's, unless a key names another method. An atom's number is its place in the cell, and a bonded neighbour is any atom within about 1.3 times the sum of the covalent radii, which at a saddle can be a mere contact. Energies count from the surface before the step, with any arriving gas far away. An imaginary wavenumber is from DFT's curvature along a direction that the optimiser's model gave, so its size is a lower limit. Stiff vibrations are the harmonic ones above 1300 cm⁻¹, of the atoms around the reacting bonds alone. A slab's gap and edges are those of the whole thin slab at its k-points, surface states and underside included, so they aren't the material's own. Where a molecule has no bound empty level, its LUMO is a state of its box. The dipole is the whole cell's, and is positive where its positive end is on top.", "in_order": [{"state": "the surface before the step", "is": "a minimum", "lengths_Å": {"O162–H169": 1.0}, "stiff_vibrations_per_cm": [1697, 3006, 3071, 3840], "bonded_neighbours_Å": {"O162": "H169 1.00, H159 1.00, Zn141 2.02", "O164": "H173 0.96, Zn149 1.93", "H169": "O162 1.00"}, "bader_charges_e": {"O162": -1.26, "O164": -1.25, "H169": 0.64}, "gap_eV": {"r²SCAN+rVV10": 1.8, "HSE06-D3(BJ)": 3.14}, "band_edges_from_the_vacuum_eV": {"r²SCAN+rVV10": {"highest_filled": -5.87, "lowest_empty": -4.07}, "HSE06-D3(BJ)": {"highest_filled": -6.81, "lowest_empty": -3.67}}, "dipole_e_Å": -0.04}, {"state": "the arriving gas", "is": "a molecule of AlC₃H₉", "lengths_Å": {"Al177–C178": 1.95}, "bonded_neighbours_Å": {"Al177": "C178 1.95, C182 1.95, C186 1.95", "C178": "H181 1.09, H180 1.09, H179 1.10, Al177 1.95"}, "bader_charges_e": {"Al177": 2.35, "C178": -0.75}, "homo_lumo_gap_eV": {"r²SCAN+rVV10": 5.74, "HSE06-D3(BJ)": 6.39}}, {"state": "the path's start", "is": "a minimum", "energy_eV": -1.61, "lengths_Å": {"H169–C178": 2.21, "Al177–O164": 1.86, "O162–H169": 0.97, "Al177–C178": 2.01}, "bonded_neighbours_Å": {"O162": "H169 0.97, H159 1.01, Zn141 2.02", "O164": "H173 0.97, Al177 1.86, Zn149 1.95", "H169": "O162 0.97", "Al177": "O164 1.86, C182 1.97, C186 2.00, C178 2.01", "C178": "H181 1.10, H179 1.10, H180 1.10, Al177 2.01"}, "bader_charges_e": {"O162": -1.25, "O164": -1.4, "H169": 0.61, "Al177": 2.43, "C178": -0.7, "sum over the atoms from the gas": 0.03}, "gap_eV": {"r²SCAN+rVV10": 1.3, "HSE06-D3(BJ)": 2.29}, "dipole_e_Å": -0.57}, {"state": "the saddle", "is": "a saddle", "energy_eV": -1.08, "lengths_Å": {"H169–C178": 1.33, "Al177–O164": 1.82, "O162–H169": 1.33, "Al177–C178": 2.14}, "angles_deg": {"O162–H169–C178": 159, "Al177–C178–H169": 72, "C178–Al177–O164": 103}, "imaginary_wavenumber_per_cm": 914, "bonded_neighbours_Å": {"O162": "H159 0.97, Zn141 1.92", "O164": "H173 0.97, Al177 1.82, Zn149 1.98", "H169": "C178 1.33", "Al177": "O164 1.82, C182 1.96, C186 1.97, C178 2.14", "C178": "H181 1.09, H180 1.09, H179 1.10, H169 1.33, Al177 2.14"}, "bader_charges_e": {"O162": -1.24, "O164": -1.41, "H169": 0.42, "Al177": 2.44, "C178": -0.62}, "gap_eV": {"r²SCAN+rVV10": 1.81, "HSE06-D3(BJ)": 3.07}, "dipole_e_Å": -0.16}, {"state": "the path's end", "is": "a minimum", "energy_eV": -3.36, "lengths_Å": {"H169–C178": 1.09, "Al177–O164": 1.87, "O162–H169": 2.66, "Al177–C178": 4.34}, "bonded_neighbours_Å": {"O162": "H159 0.99, Al177 1.80, Zn141 1.96", "O164": "H173 0.97, Al177 1.87, Zn149 1.98", "H169": "C178 1.09", "Al177": "O162 1.80, O164 1.87, C182 1.96, C186 1.97", "C178": "H181 1.09, H179 1.09, H180 1.09, H169 1.09"}, "bader_charges_e": {"O162": -1.43, "O164": -1.38, "H169": 0.0, "Al177": 2.47, "C178": -0.01}, "gap_eV": {"r²SCAN+rVV10": 1.71, "HSE06-D3(BJ)": 2.72}, "dipole_e_Å": -0.3, "other_bonds_since_the_reactants": "O162–Al177 formed"}, {"state": "the surface after the step", "is": "a minimum", "lengths_Å": {"Al177–O164": 1.88}, "bonded_neighbours_Å": {"O162": "H159 0.99, Al177 1.80, Zn141 1.96", "O164": "H173 0.97, Al177 1.88, Zn149 1.98", "Al177": "O162 1.80, O164 1.88, C182 1.96, C186 1.96"}, "bader_charges_e": {"O162": -1.43, "O164": -1.38, "Al177": 2.47}, "gap_eV": {"r²SCAN+rVV10": 1.68, "HSE06-D3(BJ)": 2.69}, "band_edges_from_the_vacuum_eV": {"r²SCAN+rVV10": {"highest_filled": -6.12, "lowest_empty": -4.44}, "HSE06-D3(BJ)": {"highest_filled": -6.74, "lowest_empty": -4.05}}, "dipole_e_Å": -0.32, "other_bonds_since_the_reactants": "O162–Al177 formed"}, {"state": "the leaving gas", "is": "a molecule of CH₄", "lengths_Å": {"H169–C178": 1.09}, "bonded_neighbours_Å": {"H169": "C178 1.09", "C178": "H181 1.09, H169 1.09, H179 1.09, H180 1.09"}, "bader_charges_e": {"H169": 0.0, "C178": 0.02}, "homo_lumo_gap_eV": {"r²SCAN+rVV10": 9.74, "HSE06-D3(BJ)": 10.18}}]}, "structures": {"about": "Positions in Å of the reacting groups and the atoms that hold them, with the vacuum along +z. The slab is periodic in its plane, so two bonded atoms may be printed a cell apart. The minima and saddles are r²SCAN+rVV10's.", "the path's start": "Zn141 4.86 7.84 17.72; Zn149 1.56 7.73 17.77; H159 5.01 5.68 18.87; O162 5.16 6.59 19.28; O164 1.08 6.81 19.42; H169 4.50 6.70 19.99; H173 0.13 6.82 19.59; Al177 2.08 6.70 20.99; C178 3.26 8.32 20.84; H179 2.68 9.12 21.31; H180 3.47 8.70 19.83; H181 4.22 8.31 21.37; C182 0.77 6.81 22.46; H183 0.23 7.76 22.47; H184 1.25 6.72 23.44; H185 0.02 6.02 22.41; C186 2.95 4.90 20.84; H187 3.75 4.75 21.58; H188 2.19 4.15 21.08; H189 3.38 4.60 19.88", "the saddle": "Zn141 4.85 7.83 17.78; Zn149 1.60 7.73 17.71; H159 4.80 5.92 19.22; O162 4.84 6.86 19.44; O164 1.22 6.91 19.47; H169 4.00 7.32 20.35; H173 0.26 6.93 19.63; Al177 2.14 6.49 20.99; C178 3.47 8.15 21.24; H179 2.57 8.76 21.10; H180 4.29 8.81 20.94; H181 3.61 7.96 22.30; C182 0.91 6.75 22.50; H183 0.52 7.77 22.57; H184 1.38 6.53 23.46; H185 0.05 6.08 22.41; C186 2.95 4.71 20.80; H187 3.73 4.56 21.56; H188 2.20 3.94 21.00; H189 3.42 4.46 19.84", "the path's end": "Zn141 4.81 7.82 17.76; Zn149 1.62 7.74 17.67; H159 4.68 5.76 18.94; O162 4.50 6.66 19.32; O164 1.64 6.77 19.39; H169 6.20 8.44 20.31; H173 0.80 6.83 19.85; Al177 3.15 6.72 20.51; C178 6.71 9.16 20.96; H179 6.16 10.10 20.93; H180 7.73 9.31 20.63; H181 6.71 8.77 21.98; C182 3.19 8.45 21.44; H183 3.36 9.27 20.74; H184 3.97 8.51 22.19; H185 2.24 8.66 21.95; C186 3.03 4.96 21.39; H187 3.84 4.78 22.10; H188 2.10 4.82 21.95; H189 3.08 4.14 20.66"}, "run_times": ["search for the step's paths with the learned potential PET-MAD and D3(BJ) (189 atoms): 5,953 s on 16 vCPUs (Intel Xeon).", "first guesses at the step's saddles with the learned potential PET-MAD and D3(BJ) (189 atoms): 772 s on 16 vCPUs (AMD EPYC).", "searches for saddles and their ends with a learned potential, and not DFT, 3 runs (189 atoms): 29 to 364 s each on one shared H100.", "turning groups about their bonds, with no energies: 3 s on 4 vCPUs (AMD EPYC).", "relaxations with a learned potential, and not DFT, 2 runs (184 to 189 atoms): 37 to 65 s each on one shared H100.", "checks of the proposed structures with the learned potential PET-MAD and D3(BJ), 2 runs (189 atoms): 51 to 471 s each on 8 vCPUs (AMD EPYC, Intel Xeon).", "r²SCAN+rVV10 relaxation in our DFT code, with the learned potential PET-MAD choosing the steps, 10 runs (176 to 189 atoms): 45 to 344 s each on 16 vCPUs (AMD EPYC, Intel Xeon).", "r²SCAN+rVV10 single point in our DFT code, with a search for lower electronic states, 13 runs (176 to 189 atoms): 79 to 294 s each on 16 vCPUs (AMD EPYC, AMD EPYC 9755, Intel Xeon, Intel Xeon 6975P-C, Intel Xeon Platinum 8488C).", "r²SCAN+rVV10 relaxation of a molecule in our DFT code, with the learned potential PET-MAD choosing the steps, 3 runs (5 to 13 atoms): 16 to 43 s each on 8 vCPUs (AMD EPYC, Intel Xeon).", "r²SCAN+rVV10 single point of a molecule in our DFT code, with a search for lower electronic states, 3 runs (5 to 13 atoms): 24 to 61 s each on 8 vCPUs (AMD EPYC, Intel Xeon).", "r²SCAN+rVV10 search for saddles and their ends in our DFT code, with the learned potential PET-MAD choosing the steps (189 atoms): 2,376 s on 16 vCPUs (AMD EPYC).", "search for the lowest product with the learned potential PET-MAD and D3(BJ) (189 atoms): 1,049 s on 16 vCPUs (AMD EPYC).", "rev-vdW-DF2 single point of a molecule in our DFT code, with a search for lower electronic states, 2 runs (5 to 13 atoms): 18 to 19 s each on 8 vCPUs (AMD EPYC).", "RPBE single point of a molecule in our DFT code, with a search for lower electronic states, 2 runs (5 to 13 atoms): 9 to 10 s each on 8 vCPUs (AMD EPYC).", "HSE06-D3(BJ) single point of a molecule in our DFT code, with a search for lower electronic states, 2 runs (5 to 13 atoms): 17 to 23 s each on 8 vCPUs (AMD EPYC).", "ωB97M-V single point of a molecule in our DFT code, with a search for lower electronic states, 2 runs (5 to 13 atoms): 50 to 65 s each on 8 vCPUs (AMD EPYC).", "rev-vdW-DF2 single point in our DFT code, with a search for lower electronic states (176 atoms): 78 s on 16 vCPUs (AMD EPYC).", "RPBE single point in our DFT code, with a search for lower electronic states (176 atoms): 50 s on 16 vCPUs (Intel Xeon).", "HSE06-D3(BJ) single point in our DFT code, with a search for lower electronic states (176 atoms): 21 s on one H100.", "ωB97M-V single point in our DFT code, with a search for lower electronic states (176 atoms): 55 s on one H100.", "rev-vdW-DF2 single points on 4 structures in our DFT code, with a search for lower electronic states (189 atoms): 436 s on 16 vCPUs (Intel Xeon).", "RPBE single points on 4 structures in our DFT code, with a search for lower electronic states (189 atoms): 408 s on 16 vCPUs (Intel Xeon).", "HSE06-D3(BJ) single points on 4 structures in our DFT code, with a search for lower electronic states (189 atoms): 1,990 s on 16 vCPUs (Intel Xeon).", "ωB97M-V single points on 4 structures in our DFT code, with a search for lower electronic states (189 atoms): 4,629 s on 16 vCPUs (AMD EPYC).", "r²SCAN+rVV10 force constants by finite differences in our DFT code, 5 runs (176 to 189 atoms): 352 to 4,281 s each on 16 vCPUs (AMD EPYC, Intel Xeon).", "r²SCAN+rVV10 force constants by finite differences in our DFT code, 2 runs (5 to 13 atoms): 90 to 294 s each on 8 vCPUs (AMD EPYC)."]}